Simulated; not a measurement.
{"formula": "PtSb2", "space_group": "Pa-3", "property": "relaxed structure and ground state", "method": {"name": "BLYP", "program": "dft", "in_general": "The crystal is relaxed with density functional theory in a plane-wave PAW code, using BLYP, a GGA functional, with spin. DFT starts from a learned potential's guess (PET-MAD or PET-OMat) where that lies near the starting structure, and from the starting structure too where the guess goes far. A few collinear magnetic orders are tried wherever a moment survives, and the relaxation keeps the starting symmetry unless such an order lowers it. All this is at 0 K, for perfectly ordered crystals, without zero-point energy, spin–orbit coupling, a Hubbard U or long-range dispersion forces."}, "structure": {"cell": {"a": 6.708}, "sites": [["Pt", "4a", 0, 0, 0], ["Sb", "8c", 0.3758, 0.3758, 0.3758]], "relaxed_in": "BLYP", "starting_structure": "a measured one from the Crystallography Open Database", "before_relaxation": {"space_group": "Pa-3", "cell": {"a": 6.442}, "sites": [["Pt", "4a", 0, 0, 0], ["Sb", "8c", 0.3753, 0.3753, 0.3753]]}}, "values": {"volume_Å3_per_atom": 25.15, "density_g_per_cm3": 9.65, "formation_energy_eV_per_atom": -0.37, "band_gap_eV": 0.0, "magnetic_order": "none"}, "measured": ["Measured at an unlisted temperature: a = 6.442 Å (Zeitschrift für anorganische und allgemeine Chemie, 1994; COD 9012348). The relaxed volume is 12.9% larger. In the measured cell, the relaxed fractional coordinates put every atom within 0.01 Å of its measured place."], "notes_on_the_results": {"notes": ["Relaxed PtSb₂: space group Pa-3, 12 atoms in the primitive cell, 25.15 Å³ per atom, 9.65 g/cm³", "Neighbours: Pt has 6 Sb at 2.78 Å [octahedron, angles 85 to 95°]. Sb has 3 Pt at 2.78 Å and 1 Sb at 2.89 Å.", "Formation energy: −0.370 eV per atom, from fcc Pt (space group Fm-3m) and rhombohedral Sb (space group R-3m).", "Magnetism: no moments. No lower state came from starting with parallel spins.", "Band gap (BLYP): none, as the valence and conduction bands overlap, by at least 0.51 eV. The density of states at the Fermi level, averaged over about 0.1 eV, is 0.21 per eV per atom."]}, "run_times": {"this_calculation": ["BLYP single point, 5 runs (12 atoms): from 9 s (108 k-points, light settings) to 28 s (432 k-points) on 4 vCPUs (Intel Xeon), summing to 81 s.", "BLYP relaxation (12 atoms, 128 k-points, 6 steps): 91 s on 4 vCPUs (Intel Xeon).", "BLYP single point with band energies, 3 runs (12 atoms, 250 k-points): from 14 s (bands at 19 k-points) to 50 s (bands at 58 k-points) on 4 vCPUs (Intel Xeon), summing to 80 s.", "BLYP single point with band energies (12 atoms, 250 k-points, bands at 163 k-points): 31 s on 16 vCPUs (Intel Xeon).", "Together these used 25 vCPU-minutes."]}}